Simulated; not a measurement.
{"material": "amorphous Sn₃₉Zn₃₁Ge₃₀ oxide", "family": "amorphous oxide semiconductors", "design": {"base": "Zn", "second": "Sn", "second_percent": 39, "third": "Ge", "third_percent": 30, "fourth": null, "fourth_percent": 0}, "nominal_atomic_percent": {"Ge": 11.15, "O": 62.83, "Sn": 14.5, "Zn": 11.52}, "method": "One cell of this glass, which learned potentials quenched from the melt and DFT then relaxed. One cell's values scatter about the glass's. Springs kept the hot anions from pairing. So fast a quench leaves more disorder than a real glass has, and the composition may really crystallise or unmix. VASP then calculated the cells in r²SCAN+rVV10 at one k-point, without spin. A cell counts as relaxed if no force is over 0.15 eV/Å. A learned potential proposes how the ions follow a strain or a field, and directions in which it slides are pinned. That can leave one cell's modulus a fifth too high. The moduli are Voigt's averages, an upper bound. Neighbours are counted within 1.32 times the cation's usual distance to its three nearest anions, and their means are over the cations. The mean bond length averages each kind of bond's median. The formation energy is from the elements' crystals and molecules, whose runs had their own cutoff and k-meshes, with no correction. The electrons' responses are plain r²SCAN's. The spectrum is of independent electrons on a finer mesh, with the empty bands raised by HSE06's shift. Tauc's line is fitted where α is 30,000 to 200,000 per cm, and no gap is given where it ends well below the cells' lowest transitions. The index is at 633 nm, from ε∞ in a finite field, with that spectrum's dispersion.", "check_against_measurements": {"summary": "Against measurements on dense films and bulk glasses of oxides and oxynitrides, this method's mean error, and its root-mean-square error in a change, were: density 1% low and 5% (45 cases); Young's modulus 18% low and 21% (29 cases); index 1% high and 3% (34 cases); dielectric constant κ 3% low and 37% (76 cases); Tauc gap 13% low and 23% (31 cases, and 1 with no value). Over amorphous materials of all sorts, they were 1% high and 2% for 50 bond lengths, and 1% high and 13% for 53 coordination numbers. No formation energy or thermal conductivity was compared.", "properties": {"density": {"bar": "met", "least_change_taken_as_resolved": "12%"}, "Young's modulus": {"bar": "missed, with an error in a change of 21% (23% among films), against a bar of 11% and 64% for predicting no change", "least_change_taken_as_resolved": "26%"}, "refractive index": {"bar": "missed, with an error in a change of 4.1% among films, against a bar of 3.5% and 19% for predicting no change", "least_change_taken_as_resolved": "7%"}, "dielectric constant κ": {"bar": "missed, with an error in a change of 37% (45% among films), against a bar of 15% and 90% for predicting no change", "least_change_taken_as_resolved": "57%"}, "mean bond length": {"bar": "missed, with an error in a change of 2.7% among films, against a bar of 2% and 22% for predicting no change", "least_change_taken_as_resolved": "4%"}, "mean coordination number": {"bar": "missed, with an error in a change of 13% (15% among films), against a bar of 10% and 69% for predicting no change", "least_change_taken_as_resolved": "17%"}}}, "atoms_in_the_cell": {"Ge": 11, "O": 61, "Sn": 14, "Zn": 11}, "density_g_per_cm3": 5.894, "youngs_modulus_gpa": 109.951, "mean_coordination": 5.167, "mean_bond_length_angstrom": 1.985, "formation_energy_ev_per_atom": -1.709, "bulk_modulus_gpa": 104.552, "shear_modulus_gpa": 41.499, "failures": [], "structure_from_the_learned_potential": {"cubic_cell_side_angstrom": 10.598, "positions_angstrom": {"Ge": [[6.768, 4.223, 5.515], [1.982, 2.404, 7.463], [3.242, 10.371, 7.161], [9.841, 2.316, 0.444], [8.391, 6.474, 7.457], [6.311, 3.463, 10.035], [4.583, 7.499, 1.739], [6.62, 5.027, 2.274], [0.328, 8.804, 10.14], [10.261, 8.215, 2.494], [4.789, 6.403, 9.682]], "O": [[8.846, 7.879, 3.687], [9.546, 7.924, 0.615], [6.525, 9.748, 9.364], [2.308, 10.245, 3.088], [6.972, 5.656, 6.668], [9.545, 9.536, 9.255], [3.487, 6.144, 8.296], [1.055, 7.488, 9.267], [9.718, 3.796, 1.493], [3.171, 10.272, 5.397], [2.393, 3.192, 8.988], [6.614, 3.256, 8.163], [7.367, 4.736, 3.889], [5.652, 8.348, 5.995], [5.004, 4.944, 5.411], [7.461, 10.454, 4.341], [8.081, 3.964, 10.067], [8.548, 1.224, 0.669], [8.583, 3.545, 6.015], [1.255, 1.976, 4.181], [0.586, 8.749, 6.826], [3.303, 8.869, 7.997], [9.965, 9.998, 2.42], [3.403, 2.476, 6.468], [7.956, 5.966, 1.692], [10.509, 4.596, 4.184], [4.214, 9.169, 0.768], [6.094, 0.827, 2.182], [6.419, 2.459, 5.5], [8.305, 8.218, 7.054], [3.472, 6.622, 0.373], [10.515, 6.389, 2.249], [3.104, 7.241, 5.699], [3.631, 1.158, 0.852], [4.064, 2.887, 3.649], [9.872, 10.502, 5.496], [5.73, 1.82, 10.051], [9.414, 4.986, 7.966], [2.197, 4.469, 2.329], [8.284, 6.718, 9.34], [10.187, 2.472, 9.349], [0.438, 2.868, 6.83], [1.365, 5.563, 7.074], [8.603, 1.183, 7.361], [5.724, 7.207, 8.379], [1.307, 10.309, 10.209], [1.746, 0.65, 7.664], [5.851, 7.204, 0.406], [5.137, 5.881, 2.62], [0.742, 8.325, 4.082], [4.806, 8.561, 3.251], [1.231, 8.345, 1.233], [9.457, 6.378, 5.835], [0.686, 5.25, 10.492], [0.852, 1.968, 1.229], [9.075, 1.815, 3.526], [5.061, 4.673, 9.854], [2.956, 7.115, 2.75], [6.238, 3.587, 1.385], [4.834, 0.37, 7.556], [7.25, 9.444, 1.239]], "Sn": [[4.931, 6.58, 6.593], [0.623, 3.288, 2.876], [7.897, 8.561, 10.15], [9.292, 5.543, 0.26], [1.959, 7.476, 7.47], [9.708, 8.443, 5.492], [8.095, 0.348, 2.419], [1.747, 6.204, 1.384], [8.643, 3.05, 8.168], [2.854, 8.595, 4.181], [10.47, 4.642, 6.148], [2.484, 10.107, 1.163], [8.327, 1.425, 5.363], [5.659, 0.051, 0.386]], "Zn": [[4.907, 2.284, 2.157], [2.359, 2.269, 10.594], [10.212, 10.51, 7.609], [3.116, 1.603, 4.634], [3.819, 4.752, 3.674], [6.18, 9.14, 4.377], [5.907, 9.241, 7.655], [5.295, 2.185, 7.176], [9.073, 5.865, 3.649], [1.797, 5.039, 8.907], [0.41, 0.289, 3.871]]}}, "structure_relaxed_by_dft": {"cubic_cell_side_angstrom": 10.54, "positions_angstrom": {"Ge": [[6.731, 4.215, 5.477], [1.992, 2.354, 7.621], [3.302, 10.264, 7.073], [9.832, 2.106, 0.383], [8.371, 6.438, 7.435], [6.249, 3.474, 9.959], [4.73, 7.581, 1.573], [6.597, 4.999, 2.224], [0.285, 8.7, 10.104], [10.19, 8.131, 2.457], [4.757, 6.418, 9.564]], "O": [[8.76, 7.807, 3.661], [9.477, 7.92, 0.655], [6.52, 9.735, 9.305], [2.282, 10.11, 3.026], [6.982, 5.654, 6.587], [9.442, 9.432, 9.198], [3.456, 6.131, 8.299], [1.012, 7.407, 9.207], [9.657, 3.637, 1.383], [3.105, 10.184, 5.316], [2.365, 3.167, 9.132], [6.557, 3.348, 8.061], [7.346, 4.714, 3.841], [5.668, 8.343, 5.837], [4.997, 4.971, 5.378], [7.409, 10.411, 4.313], [8.023, 3.897, 9.982], [8.445, 1.114, 0.606], [8.579, 3.511, 5.952], [1.254, 1.918, 4.199], [0.538, 8.708, 6.791], [3.299, 8.805, 7.992], [9.904, 9.929, 2.436], [3.409, 2.511, 6.588], [7.913, 5.924, 1.586], [10.537, 4.564, 4.161], [4.19, 9.241, 0.687], [6.067, 0.866, 2.181], [6.384, 2.452, 5.42], [8.178, 8.203, 7.002], [3.511, 6.691, 0.479], [10.411, 6.277, 2.21], [3.116, 7.243, 5.723], [3.625, 1.299, 0.921], [3.955, 3.12, 3.677], [9.812, 10.477, 5.463], [5.676, 1.829, 9.845], [9.392, 4.914, 7.94], [2.05, 4.122, 1.911], [8.284, 6.672, 9.283], [10.126, 2.315, 9.231], [0.497, 2.828, 6.844], [1.412, 5.531, 7.012], [8.468, 1.145, 7.318], [5.741, 7.181, 8.267], [1.229, 10.203, 10.116], [1.807, 0.594, 7.661], [5.917, 7.269, 0.245], [5.206, 6.004, 2.53], [0.677, 8.274, 4.078], [4.621, 8.48, 3.135], [1.272, 8.228, 1.292], [9.465, 6.368, 5.868], [0.69, 5.238, 10.404], [0.809, 1.717, 1.284], [9.043, 1.863, 3.466], [5.016, 4.709, 9.883], [2.724, 6.589, 3.131], [6.181, 3.537, 1.371], [4.934, 0.3, 7.346], [7.125, 9.348, 1.316]], "Sn": [[4.944, 6.623, 6.509], [0.454, 3.113, 2.879], [7.793, 8.48, 10.148], [9.267, 5.414, 0.22], [1.93, 7.458, 7.44], [9.588, 8.428, 5.461], [8.063, 0.321, 2.404], [1.743, 6.098, 1.434], [8.582, 3.01, 8.107], [2.749, 8.441, 4.121], [10.464, 4.591, 6.133], [2.426, 10.225, 1.102], [8.298, 1.438, 5.316], [5.631, 0.146, 0.349]], "Zn": [[4.869, 2.299, 2.335], [2.441, 2.791, 0.479], [10.17, 10.455, 7.62], [3.087, 1.811, 4.752], [3.764, 5.006, 3.723], [6.019, 9.193, 4.207], [6.192, 9.234, 7.481], [5.295, 2.163, 7.186], [9.045, 5.813, 3.654], [1.813, 5.003, 8.849], [0.52, 0.174, 3.892]]}}, "run_times": ["melt and quench on the learned potential PET-MAD-S 1.6 (with VASP's single points, to correct its pressure), 6 runs (97 to 102 atoms): 2,384 to 4,481 s each on 16 vCPUs (AMD EPYC, Intel Xeon).", "r²SCAN+rVV10 relaxation in VASP, 6 runs (97 to 102 atoms): 854 to 3,527 s each on 16 vCPUs (AMD EPYC, Intel Xeon).", "r²SCAN response to a field in VASP, 4 runs (97 to 102 atoms): 2,349 to 3,672 s each on 16 vCPUs (AMD EPYC).", "r²SCAN+rVV10 force constants in VASP, 4 runs (97 to 102 atoms): 1,903 to 2,156 s each on 16 vCPUs (AMD EPYC).", "r²SCAN+rVV10 elastic constants in VASP, 6 runs (97 to 102 atoms): 2,982 to 7,794 s each on 16 vCPUs (AMD EPYC).", "HSE06 levels in VASP, 4 runs (97 to 102 atoms): 346 to 405 s each on 16 vCPUs (AMD EPYC).", "r²SCAN optical spectrum in VASP, 4 runs (97 to 102 atoms): 1,332 to 2,762 s each on 16 vCPUs (AMD EPYC)."]}